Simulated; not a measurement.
{"material": "amorphous La₂Ti₂O₇ on GaN", "family": "amorphous insulators on GaN and silicon carbide", "design": {"channel": "GaN", "host": "Ti", "guest": "La", "share": 0.5, "nitrogen": 0}, "what": "one cell of amorphous La₂Ti₂O₇", "formula": "La18Ti18O63", "method": "Quenched from the melt with the learned potential PET-MAD, which also gave the vibrations, and relaxed with its cell in r²SCAN (our DFT code). The gap with vibrations is from one snapshot, so its difference from the gap at rest is noisy. A gap is at Γ. It passes over one filled level for every 20 anions, and up to as many empty ones that are spread over fewer than ten atoms. The optical permittivity is from r²SCAN in VASP.", "check_against_measurements": {"summary": "Barriers for holes were compared with 18 photoemission values from three groups, mostly of simple oxides on GaN. A change of insulator within one group's values was 0.63 eV off, against 1.03 eV for predicting no change, but among the metal oxides alone it was hardly better than predicting no change. Barriers for electrons failed the same check (1.6 eV off, no better than no change), and oxynitrides, the interface's own dipole and the other properties are unchecked.", "properties": {"barrier for holes": {"bar": "missed, with an error in a change of 0.63 eV, where 0.5 was allowed and predicting no change gives 1.03", "least_change_taken_as_resolved": "0.65 eV"}}, "failed": {"barrier for electrons": "an error in a change of 1.63 eV, against a bar of 0.50 and 1.60 for predicting no change"}}, "known_limit": "Against 12 measured cases on GaN and SiC, ten of this method's conduction edges were within about 0.8 eV, as often high as low. MgO's was about 3 eV too low, and that of an oxide of Al and Ti 1.5 eV too high. So a change in the barrier for electrons between insulators was no better than predicting none.", "caveats": ["By our own rule, a cell is partly crystallised if its cations' strongest Bragg peak is over half a perfect crystal's. Glassy ones have 0.15 to 0.4 of it, and some lie between.", "The hybrid's gaps of these glasses can miss those of real films by about 2 eV either way. Silica's is 9.9 eV against a measured 8.9 (Afanas'ev and Stesmans, 2000), and MgO's barriers on GaN are 2.3 eV for holes and 0.1 for electrons, against a measured 1.2 and 2.8 (Supardan and colleagues, 2019)."], "quench_ps": 15.3, "partly_crystallised": false, "density_g_cm3": 5.046, "optical_permittivity_zz": 4.358, "gap_ev": {"r2scan": 3.903, "hse06": 5.115, "dielectric_dependent_pbe0": 5.684, "dielectric_dependent_pbe0_with_vibrations": 5.428}, "cations": {"La": {"anions_around": 7.722, "median_bond_angstrom": 2.511}, "Ti": {"anions_around": 5.111, "median_bond_angstrom": 1.875}}, "largest_force_left_ev_angstrom": 0.049, "structure_from_learned_potential": {"lattice_angstrom": [[11.29, 0.0, 0.0], [0.0, 11.29, 0.0], [0.0, 0.0, 11.29]], "sites_fractional": [["La", 0.2643, 0.9312, 0.4011], ["O", 0.2304, 0.212, 0.4638], ["O", 0.7821, 0.7941, 0.7281], ["Ti", 0.7143, 0.1699, 0.5157], ["La", 0.1084, 0.2631, 0.2341], ["Ti", 0.5766, 0.3175, 0.0278], ["Ti", 0.5696, 0.7418, 0.3797], ["La", 0.9539, 0.6881, 0.8312], ["O", 0.5633, 0.7554, 0.2221], ["O", 0.4233, 0.0428, 0.4639], ["O", 0.9908, 0.4448, 0.1836], ["Ti", 0.4483, 0.493, 0.3663], ["O", 0.6, 0.269, 0.8749], ["O", 0.8177, 0.7538, 0.1869], ["O", 0.2449, 0.7816, 0.2522], ["Ti", 0.033, 0.179, 0.9383], ["Ti", 0.0503, 0.486, 0.0424], ["O", 0.5597, 0.4831, 0.0489], ["La", 0.4758, 0.1899, 0.3215], ["Ti", 0.7404, 0.8134, 0.0465], ["O", 0.4336, 0.7938, 0.4393], ["O", 0.4009, 0.3214, 0.0163], ["O", 0.1208, 0.7941, 0.9427], ["O", 0.82, 0.0465, 0.5387], ["Ti", 0.1777, 0.1737, 0.6445], ["La", 0.3658, 0.671, 0.6142], ["O", 0.877, 0.8338, 0.969], ["O", 0.6961, 0.0136, 0.7817], ["Ti", 0.0452, 0.8071, 0.5455], ["La", 0.9642, 0.3619, 0.5507], ["La", 0.266, 0.3754, 0.8459], ["O", 0.4309, 0.3528, 0.4662], ["O", 0.8967, 0.5085, 0.6984], ["O", 0.0431, 0.0204, 0.9093], ["La", 0.2245, 0.9364, 0.8266], ["La", 0.7845, 0.1378, 0.1707], ["O", 0.0403, 0.8456, 0.7025], ["La", 0.5512, 0.0473, 0.9402], ["O", 0.6999, 0.973, 0.0718], ["O", 0.1906, 0.7506, 0.5166], ["La", 0.8001, 0.3863, 0.8476], ["O", 0.1549, 0.0034, 0.1904], ["O", 0.8909, 0.9868, 0.2884], ["O", 0.115, 0.4104, 0.4137], ["O", 0.4026, 0.9478, 0.2138], ["Ti", 0.2989, 0.0394, 0.1311], ["Ti", 0.3817, 0.4506, 0.116], ["O", 0.0225, 0.162, 0.612], ["O", 0.5589, 0.7267, 0.6819], ["O", 0.704, 0.6602, 0.9977], ["O", 0.576, 0.1539, 0.5912], ["O", 0.0581, 0.953, 0.4694], ["Ti", 0.3925, 0.7688, 0.1864], ["O", 0.9186, 0.7118, 0.5263], ["O", 0.6524, 0.5027, 0.7624], ["Ti", 0.633, 0.862, 0.7519], ["La", 0.7619, 0.53, 0.1448], ["O", 0.9488, 0.2086, 0.3747], ["O", 0.4934, 0.3906, 0.2462], ["O", 0.1223, 0.627, 0.0942], ["O", 0.3082, 0.18, 0.203], ["O", 0.2517, 0.0234, 0.6287], ["O", 0.1062, 0.3362, 0.9875], ["O", 0.3355, 0.5383, 0.9824], ["O", 0.1729, 0.3568, 0.6378], ["O", 0.5975, 0.8355, 0.9053], ["Ti", 0.8554, 0.7245, 0.3536], ["O", 0.7432, 0.3365, 0.0623], ["La", 0.7365, 0.6237, 0.6044], ["La", 0.8936, 0.0096, 0.7498], ["O", 0.9763, 0.1702, 0.0919], ["La", 0.1616, 0.5946, 0.3034], ["O", 0.4715, 0.9638, 0.7299], ["La", 0.5366, 0.3519, 0.6695], ["O", 0.3371, 0.0332, 0.9735], ["O", 0.8191, 0.5733, 0.3553], ["O", 0.1291, 0.5569, 0.8719], ["Ti", 0.252, 0.3667, 0.4957], ["O", 0.5625, 0.5809, 0.4429], ["O", 0.7131, 0.7848, 0.4364], ["Ti", 0.4241, 0.074, 0.6225], ["O", 0.3064, 0.7302, 0.8087], ["O", 0.1663, 0.1831, 0.8083], ["O", 0.7568, 0.3109, 0.583], ["O", 0.0137, 0.7485, 0.3206], ["O", 0.684, 0.1777, 0.3599], ["O", 0.3696, 0.2173, 0.6879], ["O", 0.573, 0.1775, 0.1155], ["La", 0.0281, 0.8488, 0.1326], ["O", 0.3087, 0.5313, 0.4532], ["O", 0.391, 0.5955, 0.2397], ["La", 0.5226, 0.6255, 0.8931], ["O", 0.907, 0.5244, 0.9736], ["O", 0.3661, 0.7578, 0.035], ["Ti", 0.9377, 0.0547, 0.4208], ["O", 0.9072, 0.2069, 0.8446], ["O", 0.3993, 0.4928, 0.7271], ["Ti", 0.2278, 0.669, 0.9432], ["O", 0.2432, 0.4216, 0.1921]]}, "structure_after_r2scan": {"lattice_angstrom": [[11.568, 0.103, 0.0], [0.103, 11.364, -0.086], [0.0, -0.086, 10.941]], "sites_fractional": [["La", 0.2654, 0.9347, 0.4042], ["O", 0.2347, 0.2119, 0.4604], ["O", 0.7747, 0.7886, 0.7296], ["Ti", 0.7161, 0.167, 0.5259], ["La", 0.1132, 0.264, 0.232], ["Ti", 0.5808, 0.3205, 0.0312], ["Ti", 0.5646, 0.741, 0.3819], ["La", 0.958, 0.6797, 0.819], ["O", 0.5579, 0.7511, 0.2212], ["O", 0.4255, 0.0415, 0.4613], ["O", 0.9951, 0.4495, 0.1886], ["Ti", 0.4461, 0.4909, 0.3677], ["O", 0.6056, 0.2687, 0.8747], ["O", 0.8179, 0.7605, 0.1868], ["O", 0.2394, 0.7837, 0.2491], ["Ti", 0.0331, 0.1805, 0.9341], ["Ti", 0.0471, 0.4867, 0.0416], ["O", 0.5608, 0.4865, 0.0488], ["La", 0.481, 0.1886, 0.3244], ["Ti", 0.7469, 0.8166, 0.0393], ["O", 0.4269, 0.7928, 0.4372], ["O", 0.4076, 0.3223, 0.0116], ["O", 0.1234, 0.7958, 0.9474], ["O", 0.8276, 0.0483, 0.5437], ["Ti", 0.1804, 0.1718, 0.64], ["La", 0.3636, 0.6691, 0.6133], ["O", 0.8818, 0.8326, 0.9596], ["O", 0.6925, 0.0098, 0.7815], ["Ti", 0.0423, 0.805, 0.5328], ["La", 0.9662, 0.3565, 0.5504], ["La", 0.267, 0.3718, 0.8475], ["O", 0.4292, 0.3525, 0.468], ["O", 0.8949, 0.5069, 0.6933], ["O", 0.041, 0.0205, 0.9138], ["La", 0.2181, 0.9361, 0.8252], ["La", 0.7902, 0.1435, 0.1736], ["O", 0.0362, 0.8465, 0.6978], ["La", 0.5508, 0.0479, 0.9432], ["O", 0.7113, 0.9769, 0.0683], ["O", 0.1848, 0.743, 0.5137], ["La", 0.7973, 0.3831, 0.8426], ["O", 0.156, 0.01, 0.1914], ["O", 0.8964, 0.9928, 0.2897], ["O", 0.1155, 0.4108, 0.4154], ["O", 0.3998, 0.9438, 0.2137], ["Ti", 0.2989, 0.0381, 0.1305], ["Ti", 0.3814, 0.4504, 0.1157], ["O", 0.0318, 0.1576, 0.5996], ["O", 0.5556, 0.7254, 0.6816], ["O", 0.7074, 0.6629, 0.9942], ["O", 0.5742, 0.1544, 0.5905], ["O", 0.0624, 0.9525, 0.4645], ["Ti", 0.3877, 0.7668, 0.1893], ["O", 0.9104, 0.7175, 0.5312], ["O", 0.6513, 0.5011, 0.76], ["Ti", 0.63, 0.859, 0.7509], ["La", 0.7613, 0.5349, 0.1428], ["O", 0.9509, 0.2132, 0.3727], ["O", 0.4943, 0.3897, 0.2447], ["O", 0.1207, 0.6244, 0.0932], ["O", 0.3141, 0.1785, 0.202], ["O", 0.2574, 0.0229, 0.6255], ["O", 0.1069, 0.3368, 0.989], ["O", 0.3322, 0.5377, 0.9817], ["O", 0.1717, 0.3534, 0.6412], ["O", 0.5979, 0.837, 0.9104], ["Ti", 0.849, 0.7289, 0.3575], ["O", 0.7432, 0.3398, 0.0655], ["La", 0.7316, 0.6198, 0.6015], ["La", 0.8869, 0.9942, 0.7639], ["O", 0.9761, 0.1777, 0.0922], ["La", 0.1611, 0.5968, 0.3058], ["O", 0.4752, 0.9643, 0.7302], ["La", 0.5336, 0.3518, 0.6729], ["O", 0.3389, 0.0294, 0.9692], ["O", 0.8098, 0.5795, 0.3565], ["O", 0.1303, 0.5576, 0.8637], ["Ti", 0.2505, 0.3672, 0.4967], ["O", 0.5573, 0.5806, 0.4444], ["O", 0.7052, 0.7877, 0.4373], ["Ti", 0.4266, 0.0749, 0.6246], ["O", 0.2985, 0.7326, 0.8043], ["O", 0.1654, 0.1782, 0.8094], ["O", 0.7603, 0.305, 0.596], ["O", 0.0079, 0.7504, 0.3289], ["O", 0.6885, 0.1833, 0.3657], ["O", 0.3707, 0.2172, 0.6938], ["O", 0.5794, 0.1798, 0.1185], ["La", 0.0284, 0.8558, 0.1372], ["O", 0.3056, 0.528, 0.4555], ["O", 0.3881, 0.5953, 0.2407], ["La", 0.5216, 0.6286, 0.8968], ["O", 0.9077, 0.5238, 0.9692], ["O", 0.3667, 0.7526, 0.033], ["Ti", 0.9455, 0.0615, 0.4267], ["O", 0.9096, 0.2056, 0.8376], ["O", 0.398, 0.4929, 0.7277], ["Ti", 0.2248, 0.6676, 0.9407], ["O", 0.2491, 0.4196, 0.1959]]}, "run_times": ["r²SCAN and HSE06 on the channel's crystal in our DFT code (4 atoms): 11 s on 16 vCPUs (Intel Xeon).", "melt, quench and vibrations of the glass with PET-MAD, 6 runs (99 atoms): 1,944 to 2,293 s each on 4 vCPUs (AMD EPYC).", "r²SCAN relaxation of the glass in our DFT code, 6 runs (99 atoms): 175 to 718 s each on 16 vCPUs (AMD EPYC, Intel Xeon).", "levels of the glass in our DFT code, once with HSE06 and twice with dielectric-dependent PBE0, 6 runs (99 atoms): 275 to 429 s each on 16 vCPUs (AMD EPYC, Intel Xeon).", "melt and quench of the insulator on the channel with PET-MAD, 10 runs (276 atoms): 981 to 1,899 s each on 16 vCPUs (AMD EPYC).", "r²SCAN relaxation of the stack in our DFT code, 10 runs (366 atoms): 310 to 1,060 s each on 16 vCPUs (AMD EPYC, Intel Xeon)."]}